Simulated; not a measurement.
{"title": "Cu dissolved in MoSi₂", "series": ["Cu in silicides, between the sites", "Cu in silicides, on a metal's site", "Cu in silicides, on a non-metal's site", "Guests in MoSi₂, between the sites", "Guests in MoSi₂, on the Mo site", "Guests in MoSi₂, on the Si site"], "method": "Plane-wave PAW DFT in our DFT code, in a neutral periodic cell of the ideal crystal, of fixed size, at 0 K, with no zero-point energy or spin–orbit coupling. The learned potential PET-OMat-S 1.0 proposed starting structures, and gives none of the values. r²SCAN relaxed them with quicker settings: a 2×2×2 k-mesh, a smearing of 0.2 eV, coarser grids, larger cores for a host's late metals, and plane waves that fade out around 390 eV. r²SCAN's energies are single points at those structures, on a 5×5×5 mesh (interpolated from a coarser one) with that cutoff at 450 eV and a search for lower electronic and magnetic states, and are extrapolated from a smearing of 0.1 eV to none. PBEsol, RPBE and optB86b-vdW gave single points on the coarse mesh, with spin only where r²SCAN has moments and with those structures stretched to each one's own lattice, and take r²SCAN's correction for the mesh.", "definitions": "A solution energy is that of putting one guest atom in the crystal, and is positive where that costs energy. The guest comes from face-centred cubic Cu. A removed host atom goes to a reservoir at either of two limits. Each is where the host meets that pure element (body-centred cubic Mo; diamond-cubic Si) or, if that comes first, where the other element's vacancies cost nothing. Each method has its own limits, which are named as in r²SCAN. These are outer bounds, which ignore antisites, the host's other compounds and any that the guest would form. A relaxation volume is by how much the defect would swell the crystal at a fixed shape (which the bulk modulus also assumes), from the cell's pressure. The strain energy is roughly what that swelling would take off the solution energy, and hasn't been taken off. A route's highest saddle includes the making of any vacancy, and so is its activation energy in equilibrium, along its easiest direction. Routes and sites that aren't listed aren't compared, and may be lower.", "known_errors": "These solution energies haven't been checked against measurements. Interstitials' barriers in compounds haven't been checked against measurements. In compounds, activation energies were on average 51% off the measured ones, and 9 of 10 were too high. That misses our mark for the values. In tests, a final mesh 1.6 times as dense moved 9 solution energies by 0.03 eV on average (0.9% of their size, and 0.06 eV at most). Cells of twice the size moved 15 solution energies by 0.05 eV on average (1.4% of their size, and 0.19 eV at most). VASP in our DFT code's place moved 9 solution energies by 0.01 eV on average (0.3% of their size, and 0.03 eV at most).", "doubts": ["Some of these results are doubtful; see the notes after them."], "host": {"name": "MoSi₂", "structure": "tetragonal MoSi₂ type", "space_group": "I4/mmm (139)", "r²SCAN lattice constants, Å": [3.202, 3.202, 7.819], "r²SCAN bulk modulus, GPa": 219, "supercell": "192 sites, at least 15.01 Å from their images", "formation energy, eV per atom": {"r²SCAN": -0.47, "PBEsol": -0.6, "RPBE": -0.46, "optB86b-vdW": -0.46}, "r²SCAN mean Bader charges, e": {"Mo": 0.15, "Si": -0.08}, "r²SCAN chemical potentials, in eV from the pure elements'": {"Mo-rich": {"Mo": 0.0, "Si": -0.71}, "Si-rich": {"Mo": -1.41, "Si": 0.0}}}, "sites": {"on the Mo site": {"solution energy, eV": {"against pure Mo": {"r²SCAN": 3.47, "PBEsol": 3.2, "RPBE": 3.09, "optB86b-vdW": 3.13}, "Mo-rich": {"r²SCAN": 3.47, "PBEsol": 3.2, "RPBE": 3.09, "optB86b-vdW": 3.13}, "Si-rich": {"r²SCAN": 2.06, "PBEsol": 1.4, "RPBE": 1.71, "optB86b-vdW": 1.75}}, "agreement": "r²SCAN, PBEsol, RPBE and optB86b-vdW put its value against pure Mo from 3.09 to 3.47 eV, a spread of 11% of r²SCAN's value.", "in r²SCAN": {"guest's nearest atoms' distances, Å": {"Si": [2.61, 2.61, 2.61, 2.62, 2.62, 2.62, 2.62, 2.62, 2.66, 2.66], "Mo": [3.2, 3.21, 3.21, 3.21]}, "guest's Bader charge, e": 0.01, "guest's Bader volume, Å³": 11.6, "guest's moment, μB": 0.0, "relaxation volume, Å³": 0.2, "those distances in the perfect crystal, Å": {"Si": [2.6, 2.6, 2.6, 2.6, 2.6, 2.6, 2.6, 2.6, 2.62, 2.62], "Mo": [3.2, 3.2, 3.2, 3.2]}, "guest's distance from the site, Å": 0.0, "largest move of a host atom, Å": 0.04, "strain energy of the fixed cell, eV": 0.0, "atoms around the guest (x y z from it, Å)": "Si 1.61 1.61 -1.28; Si 1.61 1.61 1.28; Si -1.61 1.61 -1.28; Si -1.61 1.61 1.28; Si 1.61 -1.62 -1.28; Si 1.61 -1.62 1.28; Si -1.62 -1.62 -1.28; Si -1.62 -1.62 1.28; Si 0.00 0.00 -2.66; Si 0.00 0.00 2.66; Mo 0.00 3.20 0.00; Mo 3.21 0.00 0.00; Mo -3.21 0.00 0.00; Mo 0.00 -3.21 0.00"}}, "on the Si site": {"in r²SCAN": {"guest's nearest atoms' distances, Å": {"Si": [2.5, 2.5, 2.5, 2.51, 2.52, 3.16, 3.16, 3.17, 3.17], "Mo": [2.66, 2.7, 2.7, 2.7, 2.7]}, "guest's Bader charge, e": -0.18, "guest's Bader volume, Å³": 11.3, "guest's moment, μB": 0.0, "relaxation volume, Å³": 0.5, "those distances in the perfect crystal, Å": {"Si": [2.58, 2.63, 2.63, 2.63, 2.63, 3.2, 3.2, 3.2, 3.2], "Mo": [2.6, 2.6, 2.6, 2.6, 2.62]}, "guest's distance from the site, Å": 0.05, "largest move of a host atom, Å": 0.11, "strain energy of the fixed cell, eV": 0.0, "atoms around the guest (x y z from it, Å)": "Si 1.53 1.53 1.25; Si -1.53 1.53 1.25; Si 1.53 -1.53 1.25; Si -1.53 -1.53 1.25; Si 0.00 0.00 -2.52; Mo 0.00 0.00 2.66; Mo 1.65 1.65 -1.37; Mo 1.65 -1.65 -1.37; Mo -1.65 1.65 -1.37; Mo -1.65 -1.65 -1.37; Si 0.00 3.16 -0.05; Si 3.16 0.00 -0.05; Si -3.17 0.00 -0.05; Si 0.00 -3.17 -0.05"}}, "added, as an interstitial": {"solution energy, eV": {"r²SCAN": 3.09, "PBEsol": 3.11, "RPBE": 3.13, "optB86b-vdW": 3.0}, "agreement": "r²SCAN, PBEsol, RPBE and optB86b-vdW put it from 3.00 to 3.13 eV, a spread of 4% of r²SCAN's value.", "in r²SCAN": {"form": "The guest lies off the sites, 1.73 Å from the nearest.", "guest's nearest atoms' distances, Å": {"Si": [2.09, 2.09, 2.09, 2.09], "Mo": [2.58, 2.58, 2.58, 2.58]}, "guest's Bader charge, e": -1.85, "guest's Bader volume, Å³": 13.9, "guest's moment, μB": 0.0, "relaxation volume, Å³": 16.8, "atoms around the guest (x y z from it, Å)": "Si 1.96 0.00 -0.72; Si 0.00 -1.96 0.73; Si 0.00 1.96 0.73; Si -1.96 0.00 -0.72; Mo 0.00 -1.65 -1.99; Mo 0.00 1.65 -1.99; Mo 1.65 0.00 1.99; Mo -1.65 0.00 1.99", "strain energy of the fixed cell, eV": 0.08}}}, "notes_on_the_results": {"doubts": ["In r²SCAN the guest and a vacancy on the Si sites still repel by 0.73 eV when 4.53 Å apart. If that comes from the cell's size, that site's solution, binding and activation energies are off by up to as much.", "The route as an interstitial has doubts, which its own record lists.", "The route by Mo vacancies has doubts, which its own record lists.", "The route by Si vacancies has doubts, which its own record lists."]}, "run_times": ["r²SCAN relaxation of the perfect supercell, in our DFT code (192 atoms): 129 s on 16 vCPUs (AMD EPYC).", "r²SCAN single points at the full cutoff, on the fine mesh with a search for lower electronic states, and on the coarse mesh, in our DFT code, 6 runs (192 to 193 atoms): 718 to 892 s each on 32 vCPUs (AMD EPYC).", "single points in PBEsol, RPBE, optB86b-vdW, in our DFT code, 4 runs (192 to 193 atoms): 216 to 1,259 s each on 8 vCPUs (AMD EPYC).", "relaxations of a reference crystal or molecule in each functional, in our DFT code, 8 runs (1 to 8 atoms): 5 to 59 s each on 8 vCPUs (AMD EPYC).", "a search for single sites' forms with the learned potential PET-OMat-S 1.0, which only proposes structures, 2 runs (192 atoms): 62 to 103 s each on 4 vCPUs (AMD EPYC, Intel Xeon).", "r²SCAN relaxations of one site, in our DFT code, 2 runs (192 atoms): 119 to 159 s each on 8 vCPUs (AMD EPYC).", "a search for forms and paths with the learned potential PET-OMat-S 1.0, which only proposes structures (193 atoms): 1,607 s on 8 vCPUs (AMD EPYC).", "a stretch of the search for the lowest path, which is many r²SCAN relaxations and elastic bands, in our DFT code, 5 runs (193 atoms): 2 to 3,844 s each on 16 vCPUs (AMD EPYC, Intel Xeon).", "a search for forms and paths with the learned potential PET-MAD-S 1.6, which only proposes structures (193 atoms): 1,954 s on 8 vCPUs (Intel Xeon)."]}